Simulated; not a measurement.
{"formula": "Pd5Sn2", "space_group": "Cccm", "property": "optical response and colour of a metal", "method": {"name": "r²SCAN", "program": "dft", "known_error": "In our tests on 21 metals, its reflectance near 633 nm missed the measured one by 4 percentage points in the median, but by 19 to 28 in copper, TiN and AuAl₂, and in an earlier test by 38 in VN."}, "notes": ["The spectrum is that of independent particles, without local fields or spin–orbit coupling. The free electrons' damping isn't calculated, but taken as 0.1 eV. The transitions between bands are smeared by 0.1 eV, and their lifetimes, which would smooth peaks and dips, are left out.", "A reflectance is a flat surface's at normal incidence, and the colour is that of its mirror reflection in daylight. They and ε are means over polarisations. The film is free-standing and has that mean ε, and the sunlight is AM1.5G. The sphere is far smaller than the wavelength, and a value for a range is a mean over photon energy.", "The lowest plasmon is taken as the first energy at which ε₁ rises through zero with an ε₂ under 2, or under 5 if that zero is sharp."], "values": {"unscreened_plasma_energy_of_free_electrons_eV": 3.89, "least_unscreened_plasma_energy_over_polarisations_eV": 3.45, "polarisation_of_plasmon_and_onset": "along a", "lowest_plasmon_eV": null, "interband_onset_eV": null, "reflectance_percent": {"450 nm": 54, "550 nm": 56, "633 nm": 61, "650 nm": 61}, "permittivity_at_633_nm": {"ε1": -6.9, "ε2": 18}, "interband_ε2": {"0.5 eV": 119, "0.75 eV": 69, "1 eV": 36, "1.25 eV": 27, "1.5 eV": 22, "2 eV": 17, "3 eV": 9.8, "5 eV": 5.9}, "plasmonic_quality_−ε1/ε2_at_633_nm": 0.38, "colour_CIELAB": {"L*": 80, "a*": 2, "b*": 3, "C*": 4}, "sunlight_absorbed_by_an_opaque_piece_percent": 36, "daylight_through_a_10_nm_film_percent": 27, "width_of_hyperbolic_range_eV": 0.0, "absorption_of_a_small_sphere_in_water_um2_per_um3": {"400 to 700 nm": 20, "700 to 1350 nm": 5.1}, "mean_interband_ε2_from_800_to_2500_nm": 50}, "structure": {"cell": {"a": 6.537, "b": 12.68, "c": 5.676}, "sites": [["Pd", "4a", 0, 0, 0.25], ["Pd", "8h", 0, 0.2283, 0.25], ["Pd", "8l", 0.1897, 0.3914, 0], ["Sn", "8l", 0.2179, 0.6109, 0]], "relaxed_in": "r²SCAN", "starting_structure": "a calculated one from the Alexandria database"}, "ground_state": {"method": "r²SCAN", "program": "dft", "energy_above_hull_meV_per_atom": 43, "magnetic_order": "none"}, "notes_on_the_results": {"notes": ["The free electrons' plasma energy is 3.89 eV (4.4 along a, 3.4 along b and 3.7 along c). The plasmon is given for light polarised along a, where the crystal conducts best. That polarisation's ε₁ first rises through zero at 7.03 eV, but with an ε₂ of 3.7 that is too damped to count as a plasmon. With such a loss a zero counts only if its width is under a fifth of its energy, and this one's width is 4.53 eV. That polarisation has no plasmon up to 24 eV.", "For light polarised along a, the ε₂ of the transitions between bands is already over 1 at 0.3 eV, the lowest energy that is looked at, so no onset is given.", "At 633 nm, depending on the polarisation, it reflects 63% along a, 56% along b and 63% along c, a contrast of 7 points.", "The absorption of a small sphere of it in water has no strong, clear peak between 0.5 and 5 eV, but rises to 70 μm² per μm³ by 5 eV. The sphere's plasmon needs ε₁ near −3.5 and a small ε₂.", "From 4.69 eV to 5.64 eV, ε₁ is negative for one polarisation and positive for another, and that is the widest of several such stretches. But to count as hyperbolic it has to be larger in size than ε₂ in both, and no such range is 0.05 eV wide. Within that stretch it comes nearest at 5.28 eV, where ε is −0.09 + 6.3i along a, 0.61 + 6.0i along b and −0.54 + 5.3i along c.", "The remaining notes are on the crystal's structure and ground state.", "Another structure of this formula, one from Alexandria in space group Ibam, lies 26 meV per atom below the crystal."]}, "run_times": {"this_property": ["r²SCAN single point with independent-particle optics (14 atoms, 256 k-points, 240 bands, k·p interpolation between the k-points): 14 min on 4 vCPUs (Intel Xeon)."]}}